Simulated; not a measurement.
{"formula": "La9Ni5O19", "space_group": "Fmm2", "property": "Bader charges", "method": {"name": "r²SCAN+U (U = 2.4 eV on Ni), with Bader's analysis of the density", "program": "our DFT code", "known_error": "In our tests on over 100 crystals, our DFT code's and VASP's mean charges of an element differed by 0.01 e in the median, and by about 0.3 e at most, in perchlorates, where our DFT code's match a calculation with all the electrons."}, "notes": ["Sites are numbered by element in the order of the structure's list, and are given only where an element's atoms differ by 0.05 e or more.", "A Bader charge is not an oxidation state: in a salt it's usually smaller, and in an alloy it also counts how the atoms share the space.", "Our own script averages the atoms' charges, and gives any maximum of the density on a bond between two like atoms of a non-metal or metalloid to those atoms.", "The remaining notes are on the crystal's structure and ground state.", "In our tests on oxides of divalent Mn or Ni, the gap in r²SCAN with a U was mostly too narrow, by up to 1.8 eV.", "r²SCAN+U can choose the wrong magnetic order, or give one to a crystal that really has none."], "values": {"mean_charges_e": {"La": 2.1, "Ni": 1.29, "O": -1.33}, "charges_of_unlike_sites_e": {"O1": -1.32, "O2": -1.35, "O3": -1.39, "O4": -1.36, "O5": -1.38, "O6": -1.37, "O7": -1.25, "O8": -1.34}, "mean_basin_volumes_Å3": {"La": 18.6, "Ni": 8.6, "O": 13.5}}, "structure": {"cell": {"a": 5.441, "b": 27.926, "c": 12.404}, "sites": [["La", "4a", 0, 0, 0], ["La", "8c", 0, 0.0906, 0.4573], ["La", "8c", 0, 0.1042, 0.7362], ["La", "8c", 0, 0.1993, 0.2372], ["La", "8c", 0, 0.2018, 0.9632], ["Ni", "4a", 0, 0, 0.6105], ["Ni", "8c", 0, 0.0986, 0.1069], ["Ni", "8c", 0, 0.199, 0.5946], ["O", "4a", 0, 0, 0.4477], ["O", "8b", 0.25, 0.25, 0.1097], ["O", "8c", 0, 0.0825, 0.9209], ["O", "8c", 0, 0.1149, 0.2755], ["O", "8c", 0, 0.1908, 0.7749], ["O", "8c", 0, 0.2118, 0.4216], ["O", "16e", 0.2335, 0.0497, 0.617], ["O", "16e", 0.2488, 0.1475, 0.581]], "relaxed_in": "r²SCAN+U (U = 2.4 eV on Ni)", "starting_structure": "a calculated one from the Materials Project"}, "ground_state": {"method": "r²SCAN+U", "program": "our DFT code", "energy_above_hull_meV_per_atom": 66, "magnetic_order": "antiferromagnetic"}, "notes_on_the_results": {"notes": ["The remaining notes are on the crystal's structure and ground state.", "Against the structure on which the magnetic orders were first compared, the lowest one's relaxation shifts atoms by up to 0.07 Å."]}, "run_times": {"this_property": ["Our DFT code, r²SCAN+U single point with Bader charges (66 atoms, 120 k-points, spin-polarised): 5.5 min on 32 vCPUs (AMD EPYC)."]}}